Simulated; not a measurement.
{"formula": "SrErNpO6", "space_group": "P-31c", "property": "band gap", "method": {"name": "HSE06, without phonons or spin–orbit coupling, but for the values that name the coupling", "program": "our DFT code", "known_error": "In our three tests on gaps that end in an empty f level, HSE06 without spin–orbit coupling lay 0 to 1.1 eV above the measured optical gap."}, "notes": ["Real 4f levels can lie within the gap, and absorb light below it.", "The remaining notes are on the crystal's structure and ground state.", "Er is calculated as trivalent, with its 4f electrons held in the core, so their moment and levels are left out. Its PAW file is pslibrary's, regenerated with an added f projector that was set by agreement with VASP.", "The ground state's values with spin–orbit coupling are our DFT code's without it, plus the changes that VASP finds in r²SCAN, since our DFT code can't add it with our PAW files that hold 4f electrons in the core."], "caution": "The crystal's structure or ground state is in some doubt; see the notes after the results.", "values": {"band_gap_eV": 3.22, "gap_type": "direct", "valence_top_at": "Γ", "conduction_bottom_at": "Γ", "least_direct_gap_eV": 3.22, "band_gap_with_spin_orbit_eV": 2.86, "least_direct_gap_with_spin_orbit_eV": 2.88}, "structure": {"cell": {"a": 5.758, "c": 10.038}, "sites": [["Sr", "2b", 0, 0, 0], ["Er", "2c", "1/3", "2/3", 0.25], ["Np", "2d", "2/3", "1/3", 0.25], ["O", "12i", 0.0274, 0.3817, 0.643]], "relaxed_in": "r²SCAN", "starting_structure": "a calculated one from the Alexandria database"}, "ground_state": {"method": "r²SCAN", "program": "our DFT code", "energy_above_hull_meV_per_atom": 96, "band_gap_eV": 1.52, "band_gap_with_spin_orbit_eV": 1.15, "magnetic_order_without_4f_moments": "none"}, "notes_on_the_results": {"notes": ["The gap with spin–orbit coupling is HSE06's, less the 0.36 eV that the coupling takes from the gap in VASP's r²SCAN on this structure. That is only an estimate, and may be too wide, since VASP's band edges weren't searched for. The least direct gap with it is estimated in the same way. The coupling can't be added in our DFT code, since our PAW files with 4f electrons in the core are only scalar-relativistic.", "The remaining notes are on the crystal's structure and ground state.", "The ground state's band edges weren't searched for again with spin–orbit coupling, so its gap with that may be too wide."]}, "run_times": {"this_property": ["Our DFT code, HSE06 single point with band energies (18 atoms, 48 k-points, bands at 3 k-points): 1.7 min on 16 vCPUs (Intel Xeon)."]}}